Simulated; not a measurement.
{"formula": "C2H8I6N4S2", "space_group": "C2/c", "property": "Bader charges", "method": {"name": "r²SCAN+rVV10, with Bader's analysis of the density", "program": "our DFT code", "known_error": "In our tests on over 100 crystals, our DFT code's and VASP's mean charges of an element differed by 0.01 e in the median, and by about 0.3 e at most, in perchlorates, where our DFT code's match a calculation with all the electrons."}, "notes": ["Sites are numbered by element in the order of the structure's list, and are given only where an element's atoms differ by 0.05 e or more.", "A Bader charge is not an oxidation state: in a salt it's usually smaller, and in an alloy it also counts how the atoms share the space.", "Our own script averages the atoms' charges, and gives any maximum of the density on a bond between two like atoms of a non-metal or metalloid to those atoms.", "The values leave out spin–orbit coupling.", "The remaining notes are on the crystal's structure and ground state.", "In a crystal of molecules, the gap in r²SCAN+rVV10 was typically 35 to 45% narrower than by G₀W₀ in our tests.", "With spin–orbit coupling a gap in r²SCAN+rVV10 is usually too narrow, so it needn't be nearer the real one than the gap without."], "caution": "The crystal's structure or ground state is in some doubt; see the notes after the results.", "values": {"mean_charges_e": {"C": 1.08, "H": 0.47, "N": -1.3, "S": 0.02, "I": -0.13}, "charges_of_unlike_sites_e": {"I1": -0.36, "I2": 0.09, "I3": -0.11}, "mean_basin_volumes_Å3": {"C": 6.2, "H": 3.5, "N": 16.9, "S": 26.8, "I": 44.9}}, "structure": {"cell": {"a": 14.042, "b": 9.379, "c": 13.654, "beta": 106.71}, "sites": [["C", "8f", 0.1325, 0.231, 0.3421], ["H", "8f", 0.1296, 0.447, 0.3303], ["H", "8f", 0.1279, 0.3819, 0.4489], ["H", "8f", 0.1318, 0.0201, 0.3779], ["H", "8f", 0.1314, 0.1366, 0.4762], ["N", "8f", 0.1337, 0.3628, 0.3775], ["N", "8f", 0.1356, 0.1214, 0.4041], ["S", "8f", 0.1301, 0.2158, 0.2152], ["I", "8f", 0.0912, 0.3688, 0.633], ["I", "8f", 0.1186, 0.052, 0.6813], ["I", "8f", 0.1485, 0.2802, 0.9595]], "relaxed_in": "r²SCAN+rVV10", "starting_structure": "a measured one from the Crystallography Open Database"}, "ground_state": {"method": "r²SCAN+rVV10", "program": "our DFT code", "energy_above_hull_meV_per_atom": 70, "magnetic_order": "none"}, "notes_on_the_results": {"notes": ["The remaining notes are on the crystal's structure and ground state.", "The ground state's band edges weren't searched for again with spin–orbit coupling, so its gap with that may be too wide."]}, "run_times": {"this_property": ["Our DFT code, r²SCAN+rVV10 single point with Bader charges (44 atoms, 48 k-points): 56 s on 16 vCPUs (Intel Xeon)."]}}